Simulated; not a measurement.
{"formula": "CaMoO4", "space_group": "I4_1/a", "property": "an insulator's quasiparticle gap, as photoemission measures it", "method": {"name": "G₀W₀, starting from the crystal as relaxed in r²SCAN", "program": "dft", "settings": {"start": "PBE"}, "as_run": ["G₀W₀ from PBE, by the DFT code, on the structure that r²SCAN relaxed in the DFT code, with the screening's full dependence on frequency and without spin–orbit coupling or phonons."], "by_quantity": ["band gap, least direct gap: G₀W₀ from PBE"], "in_general": "One step of many-body perturbation theory corrects a starting functional's band edges for screened exchange and correlation. Excitons, phonons and spin–orbit coupling, which usually lower absorption edges, are left out. Started from r²SCAN it averaged 0.1 eV above 24 simple solids' measured gaps, and started from HSE06 0.3, scattering by 0.2. From r²SCAN, shallow filled d levels left gaps too narrow, by 1.4 eV in CuCl and 0.5 in ZnO, probably partly because our basis is incomplete. The DFT code calculates the quasiparticle levels. Our own scripts extrapolate them in plane waves and k-points, interpolate the corrections onto the crystal's denser bands, and for heavy atoms may estimate spin–orbit coupling from its effect in r²SCAN.", "caveats": ["One step of GW depends on its start. From PBE it usually leaves gaps too narrow, most with shallow filled d levels, or where it more than doubles PBE's gap."]}, "notes": ["G₀W₀ from PBE, by the DFT code, on the structure that r²SCAN relaxed in the DFT code, with the screening's full dependence on frequency and without spin–orbit coupling or phonons."], "caution": "Some of these results are doubtful; see the notes after them.", "values": {"band_gap_by_G₀W₀_from_PBE_in_eV": 5.6, "least_direct_gap_by_G₀W₀_from_PBE_in_eV": 5.6, "excess_of_the_least_direct_gap_over_the_band_gap_by_G₀W₀_from_PBE_in_eV": 0}, "structure": {"origin_choice": 2, "cell": {"a": 5.226, "c": 11.383}, "sites": [["Ca", "4a", 0, 0.25, 0.125], ["Mo", "4b", 0, 0.25, 0.625], ["O", "16f", 0.1506, 0.0075, 0.7097]], "relaxed_in": "r²SCAN", "starting_structure": "a measured one from the Crystallography Open Database"}, "notes_on_the_results": {"notes": ["Band gap by G₀W₀: 5.60 eV, direct, at Γ. Other k-points, in another valley or along a flat band, lie so near an edge in energy that whether the gap is direct is too close to tell. Taken at face value, the valence band is 0.05 eV lower at the zone-boundary point k = (0, 0, 1) than at Γ. Here k is in the reciprocal axes of the conventional cell.", "In PBE, G₀W₀'s two edge states lie 3.44 eV apart. With bare exact exchange in place of PBE's exchange and correlation they would lie 14.3 eV apart, so screening takes back 8.7 eV. The quasiparticles' weights Z are 0.74 at the top and 0.78 at the bottom.", "Convergence: 32 k-points, with the screening and the empty bands cut off at 100 eV, give an unconverged 5.48 eV. Extrapolating the mesh, from 16 and 32 points, changes that by −0.01 eV. Extrapolating the basis, by runs with harder PAW files and cutoffs of up to 260 eV on a coarser mesh, and by a remainder that is fitted to higher cutoffs in small cells, changes it by +0.13 eV. The numerical error is about ±0.06 eV, mostly from the basis.", "Spin–orbit coupling changes r²SCAN's gap by under 0.02 eV."], "on_the_method": {"caveats": ["The numerical error is about ±0.06 eV, mostly from the basis."], "uncertainty_of_the_calculation": {"band gap": "0.06 eV"}}}, "run_times": {"this_calculation": ["G₀W₀@PBE quasiparticle energies with their ground state, 5 runs (12 atoms): from 29 s (2×2×2 k-mesh, 401 bands, 100 eV screening cutoff) to 2.8 min (32 k-points, 401 bands, 100 eV screening cutoff) on 4 vCPUs (AMD EPYC), summing to 7.2 min.", "G₀W₀@PBE quasiparticle energies with their ground state (12 atoms, 2×2×2 k-mesh, 1,528 bands, 260 eV screening cutoff): 3.2 min on 16 vCPUs (AMD EPYC).", "r²SCAN single point with band energies (12 atoms, 75 k-points, bands at 4 k-points): 4 s on 4 vCPUs (Intel Xeon).", "r²SCAN+SOC single point with band energies (12 atoms, 75 k-points, with a search for the band edges over many further k-points): 70 s on 16 vCPUs (Intel Xeon).", "Together these used 99 vCPU-minutes."]}}